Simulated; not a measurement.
{"formula": "BiNiF5", "space_group": "C2/c", "property": "electronic permittivity and Born charges", "method": {"name": "HSE06 perturbation theory, with the ions held, on the structure from r²SCAN+U (U = 2.4 eV on Ni), in its magnetic order", "program": "dft", "known_error": "In our tests of HSE06 on 15 magnetic insulators, beside four in which it gave no value or didn't finish, the electronic permittivity was typically 6% from the measured one, and no crystal's mean error was much over 10%, except in two compounds of Eu, whose values were 20 and 51% too high."}, "notes": ["The indices and the reflectance, at normal incidence, hold well below the gap and above the vibrations, and the polarisability is by Clausius and Mossotti's relation. A single permittivity is a mean over directions, and the single index and the reflectance follow from the mean electronic permittivity. The principal indices are listed lowest first, and the birefringence is their spread.", "Tensors have x along a and y in the plane of a and b, and a Born tensor is that of the atom at its site's listed position, with a row for each direction of the field. An element's sites are numbered in the structure's order.", "The structure's stability wasn't tested in HSE06.", "The values leave out spin–orbit coupling.", "The remaining notes are on the crystal's structure and ground state.", "In our tests on five chlorides and bromides, the gap in r²SCAN with a U was up to 1.5 eV too narrow. We have tested no fluoride, whose gap may be several eV too narrow.", "With spin–orbit coupling a gap in r²SCAN+U is usually too narrow, so it needn't be nearer the real one than the gap without.", "r²SCAN+U can choose the wrong magnetic order, or give one to a crystal that really has none."], "values": {"electronic_permittivity": 2.61, "refractive_index": 1.61, "principal_refractive_indices": [1.59, 1.618, 1.634], "birefringence": 0.044, "reflectance_below_the_gap": 0.055, "electronic_polarisability_Å3_per_formula_unit": 8.87, "electronic_permittivity_tensor": [[2.66, 0, 0.02], [0, 2.53, 0], [0.02, 0, 2.63]], "born_charges_e": [{"site": "Bi", "mean": 4.26, "tensor": [[4.39, 0, -0.13], [0, 3.85, 0], [-0.12, 0, 4.55]]}, {"site": "Ni", "mean": 2.42, "tensor": [[2.53, -0.14, 0.24], [-0.26, 2.55, 0.38], [0.22, 0.18, 2.16]]}, {"site": "F1", "mean": -1.26, "tensor": [[-0.71, 0, 0.35], [0, -1.75, 0], [0.35, 0, -1.3]]}, {"site": "F2", "mean": -1.42, "tensor": [[-0.77, -0.16, 0.6], [-0.13, -1.73, 0.3], [0.6, 0.35, -1.76]]}, {"site": "F3", "mean": -1.29, "tensor": [[-2.34, -0.22, -0.83], [-0.15, -0.6, -0.02], [-0.82, -0.08, -0.94]]}]}, "structure": {"cell": {"a": 9.163, "b": 6.643, "c": 7.724, "beta": 114.98}, "sites": [["Bi", "4e", 0, 0.445, 0.25], ["Ni", "4a", 0, 0, 0], ["F", "4e", 0, 0.0877, 0.25], ["F", "8f", 0.0054, 0.3037, 0.9617], ["F", "8f", 0.236, 0.0125, 0.6205]], "relaxed_in": "r²SCAN+U (U = 2.4 eV on Ni)", "starting_structure": "a calculated one from the Alexandria database"}, "ground_state": {"method": "r²SCAN+U", "program": "dft", "energy_above_hull_meV_per_atom": 68, "magnetic_order": "antiferromagnetic"}, "run_times": {"this_property": ["HSE06 single point (14 atoms, 12 k-points, spin-polarised): 20 s on 16 vCPUs (AMD EPYC).", "HSE06 DFPT permittivity and Born charges with their ground state (14 atoms, 12 k-points, further k-points of its own for the field's response, spin-polarised): 7.5 min on 16 vCPUs (AMD EPYC).", "Together these used 2.1 vCPU-hours."]}}